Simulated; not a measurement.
{"formula": "RbCr4TiSe8", "space_group": "C2/m", "property": "relaxed structure and formation energy", "method": {"name": "r²SCAN", "program": "dft", "known_error": "On magnetic metals in our tests, it missed measured formation enthalpies by 0.08 eV per atom and volumes by 2% on average. Its competing phases and elements may have used any of our builds. Put on one zero, their energies agreed within 0.13 meV per atom in nine of ten, but about one magnetic run in fifty ended in another state."}, "notes": ["A learned potential took the relaxation's first steps, and DFT finished it. No distortion of lower symmetry was looked for, except any that an order of spins or orbitals brings, so the crystal may be unstable against one.", "The hull is built from a list of measured and predicted phases of these elements, in the same method. Most of those were relaxed by a learned potential and then loosely by DFT, which in a few left the potential's cell as it was.", "In our tests the cohesive energies of 22 transition metals missed by 0.4 eV per atom on average, and a compound carries its elements' errors in proportion.", "A label such as Cr1 counts that element's sites, in the structure's order.", "Our list of phases has no other structure of this formula, so none was compared.", "r²SCAN can give a metal moments that are too large, or that the real one lacks, and can choose the wrong order."], "caution": "Some of these results are doubtful; see the notes after them.", "values": {"formation_energy_eV_per_atom": -1.037, "energy_above_hull_meV_per_atom": 14, "cohesive_energy_eV_per_atom": 3.87, "band_gap_eV": 0.0, "states_at_fermi_level_per_eV_per_atom": 0.15, "unenhanced_sommerfeld_coefficient_mJ_per_K2_per_mol_of_atoms": 0.35, "density_g_per_cm3": 5.2, "volume_Å3_per_atom": 22.21, "magnetic_order": "ferromagnetic", "kind_of_order_is_decided_in_this_method": true, "net_moment_μB_per_formula_unit": 13.0, "dimensions_of_bonding": 3, "is_polar": false, "nearest_neighbours_Å": {"Cr–Se": 2.5, "Ti–Se": 2.58, "Rb–Se": 3.58}, "neighbours": {"Rb": "10 Se (4 at 3.58, 2 at 3.72 and 4 at 3.73 Å) and 2 Rb at 3.68 Å", "Cr1 and Cr2": "6 Se at 2.50 to 2.66 Å [CrSe₆ octahedron, angles 85 to 95°]", "Ti": "6 Se at 2.58 Å [TiSe₆ octahedron]", "Se1": "2 Cr at 2.54 and 2.59 Å, 2 Ti at 2.58 Å and 1 Rb at 3.72 Å", "Se2": "5 Cr (1 at 2.55, 2 at 2.65 and 2 at 2.66 Å)", "Se3": "3 Cr at 2.50 Å and 2 Rb at 3.73 Å", "Se4": "2 Cr at 2.50 Å, 1 Ti at 2.58 Å and 2 Rb at 3.58 Å"}, "shortest_distances_of_other_pairs_Å": {"Cr–Cr": 3.18, "Cr–Ti": 3.56, "Ti–Ti": 3.68}, "lowest_mixture_of_other_formulas": [{"formula": "RbCr5Se8", "space_group": "C2/m", "share_of_atoms": 0.8, "formation_energy_eV_per_atom": -0.959, "structure_is_from": "the Materials Project"}, {"formula": "RbTi5Se8", "space_group": "C2/m", "share_of_atoms": 0.2, "formation_energy_eV_per_atom": -1.416, "structure_is_from": "the Materials Project"}], "energy_above_that_mixture_meV_per_atom": 14}, "structure": {"cell": {"a": 18.884, "b": 3.684, "c": 9.205, "beta": 103.77}, "sites": [["Rb", "2a", 0, 0, 0], ["Cr", "4i", 0.1586, 0, 0.4807], ["Cr", "4i", 0.2058, 0, 0.8367], ["Ti", "2d", 0, 0.5, 0.5], ["Se", "4i", 0.0763, 0, 0.6624], ["Se", "4i", 0.2621, 0, 0.3459], ["Se", "4i", 0.3297, 0, 0.0104], ["Se", "4i", 0.411, 0, 0.6734]], "relaxed_in": "r²SCAN", "before_relaxation": {"source": "a calculated one, made by putting other elements into a structure from the Materials Project or the Crystallography Open Database and relaxing it with the learned potential PET-OMat", "space_group": "C2/m", "cell": {"a": 18.981, "b": 3.683, "c": 9.219, "beta": 103.65}, "sites": [["Rb", "2a", 0, 0, 0], ["Cr", "4i", 0.1577, 0, 0.4823], ["Cr", "4i", 0.2061, 0, 0.835], ["Ti", "2d", 0, 0.5, 0.5], ["Se", "4i", 0.0757, 0, 0.6636], ["Se", "4i", 0.262, 0, 0.3474], ["Se", "4i", 0.328, 0, 0.0104], ["Se", "4i", 0.4109, 0, 0.6726]]}}, "notes_on_the_results": {"notes": ["The states at the Fermi level are averaged over about 0.1 eV. Its bands overlap so little that this average may be what gives it most of them, so they and the Sommerfeld coefficient are only rough.", "Through its 6 Se, Cr1 shares a face with 1 Cr, edges with 4 Cr and 2 Ti, and corners with 4 Cr (Cr–Se–Cr 129 to 133°). Through its 6 Se, Cr2 shares a face with 1 Cr, edges with 4 Cr, and corners with 4 Cr (Cr–Se–Cr 129 to 133°) and 2 Ti. Through its 6 Se, Ti shares edges with 4 Cr and 2 Ti, and corners with 4 Cr. That count leaves out Rb.", "The formation energy is relative to bcc Rb, antiferromagnetic bcc Cr, ω-Ti (lower in r²SCAN than its usual form) and trigonal Se.", "Any gap is under 0.05 eV, as the valence and conduction bands touch or nearly do. They are at most 0.01 eV apart.", "Its bands, in r²SCAN, touch or overlap only slightly, and that functional can close a real gap."]}, "run_times": {"relaxation_and_ground_state": ["The learned potential PET-OMat, first guess at the structure, which DFT may not use (14 atoms): 8 s on 4 vCPUs (Intel Xeon).", "r²SCAN single point (14 atoms, 40 k-points, spin-polarised): 24 s on 4 vCPUs (Intel Xeon).", "r²SCAN single point, 42 runs (spin-polarised): from 18 s (14 atoms, 192 k-points, light settings) to 3.1 min (56 atoms, 108 k-points) on 16 vCPUs, summing to 31 min.", "r²SCAN relaxation, 4 runs (spin-polarised): from 32 s (14 atoms, 80 k-points, 6 steps) to 1.9 min (28 atoms, 72 k-points, 6 steps) on 16 vCPUs (Intel Xeon), summing to 4.4 min.", "r²SCAN single point, with its SCF unconverged (28 atoms, 96 k-points, spin-polarised, light settings): 11 min on 16 vCPUs (Intel Xeon).", "r²SCAN single point (28 atoms, 96 k-points, spin-polarised, light settings): 7.0 min on 32 vCPUs (Intel Xeon).", "r²SCAN single point (28 atoms, 96 k-points, spin-polarised, light settings): 6.0 min on 16 vCPUs (Intel Xeon).", "r²SCAN single point with band energies, 4 runs (14 atoms, 432 k-points, spin-polarised): from 50 s (bands at 15 k-points) to 2.0 min (bands at 207 k-points) on 16 vCPUs (Intel Xeon), summing to 5.2 min.", "Together these used 19 vCPU-hours."]}}